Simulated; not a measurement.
{"formula": "Bi3(O2)(PO4)3", "space_group": "C2", "property": "spontaneous polarisation and its reversal", "method": {"name": "r²SCAN, by the Berry phase along a path from a relaxed non-polar structure, at 0 K", "program": "The DFT code, with our own scripts for that structure, the path, the branch and the barrier", "known_error": "In our tests on 22 ferroelectric phases, the polarisation at 0 K was typically 28% from the one measured at finite temperature and usually too high, by half or more in all five with barriers under 5 meV per atom. At worst it was 6.6 times the measured one in SrBi₂Ta₂O₉ and 3.5 times in Sn₂P₂S₆, or 1.9 and 2.3 times other published values, which we took up only after seeing those misses. No measurement tests the barrier or the field."}, "notes": ["The polarisation is the change from the reference, a non-polar structure halfway to the reversed crystal, on the one branch that the Berry phase follows over 7 points of a path from there to the crystal, which are interpolated and not relaxed. It is the charge that this route carries, and one that moves other atoms, or turns whole molecules, can give another size or the opposite sign.", "The reference was relaxed with its symmetry held, and is given with its own axes, origin and order of sites.", "The shifts of the crystal's sites run from the reference to the crystal, and are measured from the mean of the O atoms.", "The reference is the top of the path. Another route could be easier.", "Of six far references that were found, DFT was given only the nearest two.", "References were sought only in the crystal's primitive cell. An antipolar order that needs a larger cell wasn't tried, and could lie far lower, even below the crystal.", "Where a cation has a lone pair, as Pb, Bi and Sn can, r²SCAN can greatly overstate the polar distortion, as it did in PbTiO₃ and Sn₂P₂S₆.", "The values leave out spin–orbit coupling.", "The remaining notes are on the crystal's structure and ground state.", "Where the moments lie on non-metals, the gap in r²SCAN can be far narrower than a hybrid functional's.", "r²SCAN can choose the wrong magnetic order, or give one to a crystal that really has none."], "caution": "Some of these results are doubtful; see the notes after them.", "structure": {"cell": {"a": 12.227, "b": 7.071, "c": 6.471, "beta": 90.53}, "sites": [["Bi", "2a", 0, 0, 0], ["Bi", "4c", 0.2444, 0.7321, 0.333], ["P", "2b", 0, 0.042, 0.5], ["P", "4c", 0.2217, 0.709, 0.8316], ["O", "4c", 0.0154, 0.4436, 0.0888], ["O", "4c", 0.0607, 0.9203, 0.3398], ["O", "4c", 0.0796, 0.1653, 0.6275], ["O", "4c", 0.1214, 0.7712, 0.9569], ["O", "4c", 0.1879, 0.1747, 0.0052], ["O", "4c", 0.1974, 0.529, 0.7042], ["O", "4c", 0.2453, 0.3597, 0.3286]], "relaxed_in": "r²SCAN", "starting_structure": "a calculated one from the Alexandria database"}, "values": {"spontaneous_polarisation_μC_per_cm2": 0.9, "switching_barrier_upper_bound_meV_per_atom": 17.9, "polar_well_depth_upper_bound_meV_per_atom": 17.9, "ideal_switching_field_upper_bound_MV_per_cm": null, "its_components_along_the_axes_μC_per_cm2": {"b": 0.8}, "quanta_between_branches_μC_per_cm2": {"b": 40.5}, "shifts_along_the_polarisation_Å": {"Bi1": 0.14, "Bi2": 0.01, "P1": 0.43, "P2": -0.15, "O1": -0.26, "O2": 0.44, "O3": 0.44, "O4": -0.04, "O5": -0.07, "O6": -0.27, "O7": -0.24}, "reference_band_gap_eV": 3.05, "reference_energy_above_the_crystal_meV_per_atom": 17.9, "reference_structure": {"space_group": "C222", "cell": {"a": 7.107, "b": 12.326, "c": 6.377}, "sites": [["Bi", "2a", 0, 0, 0], ["Bi", "4k", 0.25, 0.25, 0.3336], ["P", "2d", 0, 0, 0.5], ["P", "4k", 0.25, 0.25, 0.8323], ["O", "4j", 0, 0.5, 0.0945], ["O", "8l", 0.0869, 0.2787, 0.6827], ["O", "8l", 0.1223, 0.0686, 0.3507], ["O", "8l", 0.204, 0.1557, 0.9821]]}}, "ground_state": {"method": "r²SCAN", "program": "dft", "energy_above_hull_meV_per_atom": 17, "magnetic_order": "ferromagnetic", "kind_of_order_is_decided_in_this_method": false}, "notes_on_the_results": {"notes": ["No switching field is given, since the polarisation is under 1 μC/cm².", "The path has a gap at every point that was calculated.", "The search went on to far references, which take a large shear, or a shift of over 1.2 Å for some atom or 0.56 Å as a root mean square, but any that DFT was given couldn't be relaxed, or changed too far as it relaxed.", "The remaining notes are on the crystal's structure and ground state.", "Learned potentials relaxed some other structures of this formula and put them higher, and DFT didn't calculate them, so one may still be lower.", "The magnetic order is undecided, since the lowest states are too close to rank with confidence."]}, "run_times": {"this_property": ["r²SCAN relaxation, 8 runs (20 atoms, spin-polarised): from 15 s (32 k-points, 2 steps) to 83 s (32 k-points, 25 steps) on 16 vCPUs (AMD EPYC), summing to 5.3 min.", "r²SCAN single point with band energies, 3 runs (20 atoms, 144 k-points, spin-polarised): from 25 s (bands at 15 k-points) to 30 s (bands at 65 k-points) on 16 vCPUs (AMD EPYC), summing to 83 s.", "r²SCAN single point with Berry-phase polarisation (20 atoms, 4×4×4 k-mesh, spin-polarised): 30 s on 4 vCPUs (AMD EPYC).", "r²SCAN single point with Berry-phase polarisation, 6 runs (20 atoms, 4×4×4 k-mesh, spin-polarised): 11 to 17 s each on 16 vCPUs (AMD EPYC), summing to 84 s.", "The learned potential PET-OMat, screening of polarisation-switching paths (20 atoms, 6 paths): 67 s on 4 vCPUs (AMD EPYC).", "Together these used 2.3 vCPU-hours."]}}